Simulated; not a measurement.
{"formula": "MgHg2CdTe4", "space_group": "I-42m", "property": "point defect", "of": {"defect": "In on Cd's site"}, "method": {"name": "DD-RSH-CAM supercell at one k-point, with the atoms held where r²SCAN+rVV10 left them after a search in PBEsol, and corrected for its size", "program": "VASP 6.6.1, with our DFT code for the band gap and the permittivities, and pydefect 0.10.1 for the correction", "known_error": "Seventeen donors' levels were 0.19 eV from measured ones on average, but the six deeper than 0.1 eV were 0.4 off and the worst 1.7."}, "notes": ["Charges from +1 to −1 were calculated, in a supercell of 48 atoms whose images lie 12.2 Å apart. There, at one mean-value k-point, away from Γ, VASP relaxed nine defect structures with PBEsol, and then, with r²SCAN+rVV10, the best at each charge that the defect held. A relaxation stops, often at its first step in the second functional, once it is predicted to gain under 4 meV more in the first or 8 meV in the second, and that gain is counted. One that runs out of steps may have up to 50 meV left. The size correction (after Kumagai and Oba) uses a static permittivity of 13.0 to 15.5 by axis.", "Only the nearest neighbours are listed, so longer bonds may be left out.", "A shallow level's depth isn't the hybrid's own, since the model takes its mass and permittivity from the study in r²SCAN.", "The remaining notes are on the crystal's structure and ground state.", "The ground state's two gaps alone don't show whether spin–orbit coupling has inverted the bands.", "Without spin–orbit coupling, a narrow gap in r²SCAN+rVV10 of a compound of Sb, Te, Hg or Tl can be too wide as well as too narrow.", "With spin–orbit coupling a gap in r²SCAN+rVV10 is usually too narrow, unless the bands are inverted, so it needn't be nearer the real one than the gap without."], "values": {"host_band_gap_eV": 1.42, "stable_charges": [1, 0], "transition_levels": [{"charges": "+1/0", "above_valence_band_eV": 1.42, "below_conduction_band_eV": 0.0, "kind": "shallow donor"}]}, "structure": {"cell": {"a": 6.513, "c": 12.954}, "sites": [["Mg", "2a", 0, 0, 0], ["Hg", "4d", 0, 0.5, 0.25], ["Cd", "2b", 0, 0, 0.5], ["Te", "8i", 0.2475, 0.2475, 0.1231]], "relaxed_in": "r²SCAN+rVV10", "starting_structure": "a calculated one from the Alexandria database"}, "ground_state": {"method": "r²SCAN+rVV10", "program": "our DFT code", "energy_above_hull_meV_per_atom": 11, "magnetic_order": "none"}, "notes_on_the_results": {"notes": ["VASP then ran DD-RSH-CAM on two of the defect's structures and on the perfect cell, with the atoms held. Those are the states that were stable in r²SCAN or might become so, and the hybrid hasn't tested any other charge. The valence-band top is the perfect cell's highest level, moved by r²SCAN's step from its k-point to the true top, and the gap of 1.4 eV is DD-RSH-CAM's by our DFT code. These values leave out spin–orbit coupling, which narrows the ground state's gap by 0.24 eV. DD-RSH-CAM's share of exact exchange falls from 100% at short range to 11% at long range, which is the inverse of the crystal's electronic permittivity, and is half way between at 0.4 Å.", "As the Fermi level rises through the gap, the defect's charge goes from +1 to 0. (+1/0) is shallow: no deeper state of its electron was found, and a hydrogen-like model with a calculated band mass of 0.093 free-electron masses binds it by under 0.01 eV. No negative state was found to be stable in the gap.", "Counting from the valence-band top, the study from r²SCAN+rVV10's energies, in HSE06's gap of 1.1 eV, has (+1/0) shallow, under 0.01 eV from the conduction-band bottom by a hydrogen-like model.", "At a charge of +1, it has 4 Te at 2.83 Å, where Cd had 4 Te at 2.82 Å.", "At a charge of −1 the extra electrons spread widely from each of the search's usual starting structures that settled in PBEsol, whose conduction band lies too low. So two distorted starting structures were relaxed again at a k-point where that band lies 0.48 eV higher. The lowest structure that kept those electrons localised was relaxed in r²SCAN+rVV10 at the usual k-point, and kept them there too."]}, "run_times": {"this_property": ["Our DFT code, r²SCAN DFPT permittivity and Born charges with their ground state (8 atoms, 147 k-points, further k-points of its own for the field's response): 44 s on 16 vCPUs (AMD EPYC).", "Our DFT code, RPA@r²SCAN dielectric matrix at one q-point with its ground state (8 atoms, 4 k-points, 1,146 empty bands, 150 eV screening cutoff): 25 s on 16 vCPUs (AMD EPYC).", "Our DFT code, DD-RSH-CAM single point (8 atoms, 75 k-points): 79 s on 16 vCPUs (AMD EPYC).", "Our DFT code, r²SCAN single point, 2 runs (8 atoms): 9 s (32 k-points) and 15 s (147 k-points) on 4 vCPUs (AMD EPYC).", "Our DFT code, r²SCAN single point with band energies, 3 runs (8 atoms, 75 k-points): from 11 s (bands at 3 k-points) to 27 s (bands at 61 k-points) on 4 vCPUs (AMD EPYC), summing to 50 s.", "Our DFT code, HSE06 single point (8 atoms, 75 k-points): 44 s on 16 vCPUs (AMD EPYC).", "Our DFT code, r²SCAN DFPT Γ-point phonons, permittivity and Born charges with their ground state (8 atoms, 147 k-points, further k-points of its own for the field's response): 89 s on 16 vCPUs (AMD EPYC).", "pydefect, finite-size charge corrections, 10 runs: 2 to 4 s each on 4 vCPUs, summing to 26 s.", "Its runs, timed or not, include those on the perfect crystal, and the semilocal search for the defect's structures."]}}